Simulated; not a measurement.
{"formula": "MnPt2Se6", "space_group": "C2/m", "property": "effective masses", "method": {"name": "r²SCAN+rVV10 without spin–orbit coupling or phonons, as the bare bands' conductivity masses, averaged over each edge's carriers at 300 K", "program": "The DFT code and BoltzTraP2 26.3.1", "known_error": "We have no test on magnets, whose masses depend strongly on the functional."}, "notes": ["A carrier's mass is the harmonic mean over directions.", "The distance to the next band is the least at one k-point, among the states within 0.1 eV of the edge.", "Spin–orbit coupling on its heavy atoms can change the masses markedly.", "The moments are held in their order, which a real crystal may have lost at 300 K. Another order, even of nearly the same energy, can halve or double a heavy mass.", "The remaining notes are on the crystal's structure and ground state.", "r²SCAN+rVV10 can choose the wrong magnetic order, or give one to a crystal that really has none."], "caution": "Some of these results are doubtful; see the notes after them.", "values": {"electron_mass_mₑ": 0.8, "electron_masses_by_direction_mₑ": {"at 9° from the normal to the bc plane": 0.57, "along b": 0.83, "at 9° from c": 1.2}, "electron_mass_within_layers_mₑ": 0.72, "electron_density_of_states_mass_mₑ": 1.4, "effective_density_of_conduction_states_at_300_K_per_cm3": 4.3e+19, "distance_to_the_next_conduction_band_of_its_spin_eV": 0.02, "hole_mass_mₑ": 0.93, "hole_masses_by_direction_mₑ": {"at 8° from c": 0.46, "along b": 1.6, "at 8° from the normal to the bc plane": 2.3}, "hole_mass_within_layers_mₑ": 1.4, "hole_density_of_states_mass_mₑ": 2.9, "effective_density_of_valence_states_at_300_K_per_cm3": 1.2e+20, "distance_to_the_next_valence_band_of_its_spin_eV": 0.13}, "structure": {"cell": {"a": 15.724, "b": 3.65, "c": 7.182, "beta": 102.51}, "sites": [["Mn", "2a", 0, 0, 0], ["Pt", "4i", 0.3346, 0, 0.6686], ["Se", "4i", 0.1618, 0, 0.0905], ["Se", "4i", 0.1719, 0, 0.5721], ["Se", "4i", 0.4985, 0, 0.7618]], "relaxed_in": "r²SCAN+rVV10", "starting_structure": "a calculated one from the Alexandria database"}, "ground_state": {"method": "r²SCAN+rVV10", "program": "dft", "energy_above_hull_meV_per_atom": 23, "magnetic_order": "antiferromagnetic"}, "notes_on_the_results": {"notes": ["HSE06 puts a band edge in another valley, so the masses may differ from these.", "The real crystal may be a metal, without these band edges.", "The magnetic cell is twice as large as the crystal's primitive cell. That folds the bands, so the next band can be the same one, brought from another wavevector.", "The remaining notes are on the crystal's structure and ground state.", "The ground state's band edges weren't searched for again with spin–orbit coupling, so its gap with that may be too wide.", "Calculated moments can open a gap as narrow as this crystal's in one that is really a metal, as r²SCAN's do in TaSe₂, though a real gap may also be wider."]}, "run_times": {"this_property": ["r²SCAN+rVV10 single point with band energies, 7 runs (18 atoms, 300 k-points, spin-polarised): from 46 s (bands at 2 k-points) to 3.4 min (bands at 320 k-points) on 16 vCPUs (AMD EPYC), summing to 15 min.", "BoltzTraP2, band interpolation and Boltzmann transport (18 atoms, 14 bands, 821 irreducible k-points): 27 s on 4 vCPUs (AMD EPYC).", "Together these used 4.0 vCPU-hours."]}}